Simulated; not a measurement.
{"material": "amorphous SiO₂/largely crystalline HfO₂ with an oxide layer of 75% Ga and 25% Nd", "family": "dipole layers between amorphous silica and largely crystalline hafnia", "design": {"dopant": "Ga", "codopant": "Nd", "share": 25}, "added_cations_1e14_per_cm2": {"Ga": 5.44, "Nd": 1.81}, "method": "Learned potentials made this structure. NEP89 quenched the two films, and PET-MAD relaxed them, and then, with every mass set to 25 u, melted the middle of the stack at 5000 K, held it at 3200 K for 4.5 ps, cooled it to 1400 K in 9 ps and then to 100 K, and relaxed it. r²SCAN in our DFT code at 500 eV (PAW, Γ point, dipole correction) then relaxed it for up to 12 steps, towards 0.12 eV/Å. Atoms tagged 0 stayed where the potentials put them, and those tagged 2 moved as one body. The undoped stacks' and crystalline oxides' values were calculated beforehand in our DFT code, with the same PAW files. A threshold shift is the vacuum step of a blank, which is the same stack with a layer of HfO₂, less this stack's. The learned potential is poor for open 4f shells, so it melted La in place of Nd, and only the DFT relaxation tells the two apart. There Nd is trivalent, with its 4f electrons held in the core, so their levels are left out of the gap.", "check_against_measurements": "This method missed its check: for six elements, differences between mean shifts were 0.32 V off, where 0.25 was allowed and predicting no change gives 0.44. That supports a large change's direction, and not its size. The other quantities are unchecked. No measured shift was compared for Ga. No measured shift was compared for Nd.", "limits": "There is no silicon channel, gate metal or fixed charge, and the layer was put at the interface by hand. The potentials have no explicit long-range electrostatics. PET-MAD's energies favour large dipoles more than r²SCAN's do, so it probably exaggerates differences between layers. The slab's free faces can set its gap. The melt's height is fixed by an assumed volume for each oxide, which the added thickness mostly repeats.", "note": "This is one small glass. Its step scatters from glass to glass by 0.6 to 1.2 V, depending on the layer, so only the mean of many is a prediction. A state's shares are as our DFT code divides it among the atoms, and another division would give other shares.", "caution": "Some of these results are doubtful; see the notes after them.", "zero_of_the_shifts": "The blank only adds HfO₂ to HfO₂, which should shift nothing, yet its vacuum step lies 0.26 ± 0.05 V from that of the stack with no layer, for an unknown cause. So the zero of these shifts is unsure by about that much, and those from the blank were mostly more negative than the measured ones. This layer's mean shift is negative from the blank and positive from the stack with no layer, so the calculation doesn't show which way it moves a threshold.", "threshold_shift_of_all_cells_V": {"mean": -0.177, "standard_error": 0.075, "cells": 128, "mean_from_the_stack_with_no_layer": 0.088}, "r2SCAN": {"vacuum_step_hafnia_less_silica_eV": -1.54, "slab_gap_eV": 3.989, "highest_filled_state_shares": {"O": 0.95, "Si": 0.0, "Hf": 0.03, "Ga": 0.01, "Nd": 0.0}, "lowest_empty_state_shares": {"O": 0.55, "Si": 0.02, "Hf": 0.12, "Ga": 0.29, "Nd": 0.02}, "threshold_shift_V": 0.079, "largest_force_left_eV_per_angstrom": 0.031, "dopants": {"Ga": {"effective_coordination_number": 3.85, "oxygen_bond_angstrom": 1.843, "share_of_its_oxygens_on_Si": 0.3, "share_of_its_oxygens_on_Hf": 0.55}, "Nd": {"effective_coordination_number": 6.46, "oxygen_bond_angstrom": 2.452, "share_of_its_oxygens_on_Si": 0.23, "share_of_its_oxygens_on_Hf": 0.62}}, "Si_O_Si_bridges": 45, "oxygens_on_one_Si": 6, "O_O_bonds": 0}, "structure_from_the_learned_potentials": {"cell_angstrom": [10.5, 10.5, 29.0], "elements": "O Si O O O O O O O O O O O Si Si Si O O Si Si O O O O Si Si O Si Si O Si O Si O O O O Si O Si Si O O O Si O O O O O Si O O O O O O O Si O Si O Si O O Si Si Si Si O O O Hf O O Hf Hf O O O O O O O O O O O O Hf O O O Hf O Hf O O O O O O Hf O Hf O O Hf Hf Hf O O Hf O O O Hf Hf O O O O Hf O Hf Hf O Hf O Hf O Hf O O Hf Hf O O O Hf O O O Hf O Ga O O O O O O Ga Nd O Ga Nd O O O O Ga Ga Ga", "tags": "01100111000100001100110111110001100100111000001010010110000111100011001111121122222111212221111211212221112211212222112211212122112221122211121211111111111111111111", "positions_angstrom": [[9.02, 7.674, 6.175], [6.137, 9.26, 14.396], [3.166, 7.702, 10.774], [6.569, 7.898, 8.785], [5.704, 0.952, 7.827], [4.779, 9.815, 10.837], [7.412, 8.6, 15.17], [2.461, 1.934, 9.576], [7.184, 9.766, 6.237], [5.627, 4.313, 5.609], [6.888, 3.154, 7.494], [3.668, 4.213, 10.485], [9.786, 10.264, 6.135], [10.114, 6.482, 6.513], [3.222, 9.884, 6.455], [6.782, 3.162, 5.865], [5.877, 0.295, 14.768], [9.508, 7.951, 13.106], [4.653, 4.762, 6.875], [9.652, 3.538, 6.15], [5.593, 6.03, 10.474], [0.586, 7.84, 10.734], [3.261, 10.345, 8.007], [5.738, 2.506, 9.881], [4.729, 5.041, 11.436], [1.866, 7.08, 10.033], [2.158, 10.016, 10.401], [9.817, 7.362, 11.648], [9.175, 4.836, 8.772], [6.327, 1.685, 5.375], [5.993, 0.391, 6.303], [8.588, 7.621, 10.576], [3.171, 8.9, 14.356], [0.166, 2.249, 6.008], [3.303, 5.57, 6.45], [10.168, 5.744, 12.122], [5.41, 5.811, 7.84], [2.508, 6.942, 6.867], [9.224, 3.424, 14.631], [5.401, 2.397, 11.47], [7.858, 8.658, 9.514], [2.224, 7.022, 8.46], [3.272, 8.268, 6.375], [9.987, 6.098, 8.105], [8.67, 9.215, 6.666], [1.891, 0.118, 5.834], [7.347, 9.897, 10.411], [4.352, 3.371, 7.711], [6.286, 1.18, 12.032], [10.084, 5.055, 5.703], [0.534, 0.724, 6.537], [9.779, 4.218, 10.128], [1.067, 7.062, 6.156], [1.359, 3.392, 11.592], [5.722, 3.871, 12.064], [8.748, 9.251, 8.287], [8.274, 3.358, 5.294], [9.363, 3.619, 7.733], [5.638, 2.512, 8.3], [3.814, 2.059, 11.783], [6.213, 10.135, 11.529], [3.957, 5.73, 12.656], [0.456, 4.674, 11.117], [4.597, 10.316, 5.735], [0.81, 0.624, 8.167], [6.348, 6.304, 9.04], [2.762, 2.895, 10.838], [3.325, 9.246, 11.249], [2.168, 0.381, 9.057], [7.698, 5.417, 9.036], [6.436, 9.169, 12.802], [1.547, 5.545, 10.343], [0.196, 7.698, 17.966], [0.272, 8.915, 20.001], [5.521, 1.174, 17.994], [2.009, 0.806, 23.274], [1.971, 10.201, 19.607], [0.325, 6.261, 19.668], [3.758, 7.204, 23.705], [3.758, 10.012, 23.646], [7.257, 10.013, 23.654], [7.26, 1.955, 23.704], [3.758, 4.762, 23.651], [5.253, 8.948, 17.996], [7.177, 3.666, 20.004], [3.711, 6.222, 19.851], [8.998, 4.809, 21.698], [9.117, 8.955, 18.034], [9.007, 7.53, 21.89], [9.007, 0.808, 23.276], [5.507, 10.057, 21.692], [7.236, 8.959, 20.022], [2.096, 6.316, 17.721], [5.573, 10.19, 19.574], [7.301, 0.938, 19.723], [2.009, 6.056, 23.278], [9.32, 6.191, 17.703], [0.228, 0.924, 19.751], [8.997, 10.057, 21.692], [3.773, 2.083, 16.254], [7.256, 4.764, 23.659], [5.507, 4.808, 21.697], [5.509, 0.807, 23.278], [5.154, 6.302, 17.801], [5.536, 5.112, 19.586], [3.722, 8.88, 20.062], [3.758, 1.952, 23.704], [0.259, 3.393, 22.178], [0.245, 2.337, 18.346], [1.971, 5.106, 19.62], [2.006, 4.804, 21.696], [9.026, 1.188, 17.807], [3.76, 8.642, 22.175], [2.009, 2.278, 21.886], [5.508, 7.529, 21.892], [2.006, 10.053, 21.691], [3.701, 7.681, 18.401], [9.054, 5.143, 19.47], [0.256, 10.012, 23.644], [0.259, 7.204, 23.704], [9.304, 0.184, 14.579], [3.798, 0.88, 19.843], [0.259, 8.641, 22.174], [7.123, 2.289, 16.252], [7.258, 3.398, 22.181], [8.982, 10.196, 19.569], [7.26, 7.206, 23.706], [3.759, 3.393, 22.178], [0.359, 3.678, 19.981], [7.33, 2.417, 18.358], [0.26, 1.953, 23.703], [9.007, 6.059, 23.281], [5.511, 2.28, 21.892], [7.269, 6.133, 19.476], [9.075, 1.784, 15.604], [5.509, 6.058, 23.282], [9.008, 2.281, 21.89], [0.257, 4.763, 23.649], [4.733, 8.502, 14.764], [3.8, 2.318, 18.456], [3.773, 3.663, 19.995], [2.008, 7.527, 21.888], [0.56, 1.978, 16.241], [7.258, 8.647, 22.178], [10.19, 7.84, 15.912], [2.954, 5.844, 14.125], [2.093, 1.128, 18.049], [5.512, 3.766, 17.936], [3.13, 9.454, 12.825], [9.061, 3.614, 18.11], [2.525, 10.04, 15.298], [3.937, 5.031, 15.604], [5.501, 1.401, 16.071], [9.451, 5.557, 14.942], [7.153, 5.64, 15.877], [2.174, 1.074, 16.104], [7.257, 7.575, 17.459], [2.068, 3.722, 17.96], [2.377, 7.518, 14.477], [1.426, 5.005, 14.923], [2.021, 8.853, 18.062], [9.28, 8.897, 14.702], [5.574, 5.036, 16.421], [2.292, 4.888, 16.51]]}, "structure_after_r2SCAN": {"cell_angstrom": [10.5, 10.5, 29.0], "elements": "O Si O O O O O O O O O O O Si Si Si O O Si Si O O O O Si Si O Si Si O Si O Si O O O O Si O Si Si O O O Si O O O O O Si O O O O O O O Si O Si O Si O O Si Si Si Si O O O Hf O O Hf Hf O O O O O O O O O O O O Hf O O O Hf O Hf O O O O O O Hf O Hf O O Hf Hf Hf O O Hf O O O Hf Hf O O O O Hf O Hf Hf O Hf O Hf O Hf O O Hf Hf O O O Hf O O O Hf O Ga O O O O O O Ga Nd O Ga Nd O O O O Ga Ga Ga", "tags": "01100111000100001100110111110001100100111000001010010110000111100011001111121122222111212221111211212221112211212222112211212122112221122211121211111111111111111111", "positions_angstrom": [[9.02, 7.674, 6.175], [6.289, 9.349, 14.318], [3.203, 7.706, 10.743], [6.569, 7.898, 8.785], [5.704, 0.952, 7.827], [4.851, 9.811, 10.728], [7.592, 8.76, 15.097], [2.471, 1.929, 9.576], [7.184, 9.766, 6.237], [5.627, 4.313, 5.609], [6.888, 3.154, 7.494], [3.691, 4.195, 10.476], [9.786, 10.264, 6.135], [10.114, 6.482, 6.513], [3.222, 9.884, 6.455], [6.782, 3.162, 5.865], [6.033, 0.4, 14.589], [9.555, 7.948, 13.061], [4.653, 4.762, 6.875], [9.652, 3.538, 6.15], [5.625, 6.023, 10.466], [0.611, 7.847, 10.7], [3.261, 10.345, 8.007], [5.75, 2.524, 9.876], [4.759, 5.033, 11.404], [1.895, 7.078, 10.028], [2.191, 10.012, 10.395], [9.84, 7.368, 11.596], [9.175, 4.836, 8.772], [6.327, 1.685, 5.375], [5.993, 0.391, 6.303], [8.602, 7.614, 10.549], [3.353, 9.002, 14.297], [0.166, 2.249, 6.008], [3.303, 5.57, 6.45], [10.195, 5.765, 12.101], [5.41, 5.811, 7.84], [2.508, 6.942, 6.867], [9.442, 3.582, 14.341], [5.413, 2.397, 11.459], [7.863, 8.654, 9.499], [2.224, 7.022, 8.46], [3.272, 8.268, 6.375], [9.987, 6.098, 8.105], [8.67, 9.215, 6.666], [1.891, 0.118, 5.834], [7.413, 9.925, 10.371], [4.352, 3.371, 7.711], [6.312, 1.181, 11.984], [10.084, 5.055, 5.703], [0.534, 0.724, 6.537], [9.802, 4.236, 10.124], [1.067, 7.062, 6.156], [1.381, 3.386, 11.59], [5.729, 3.866, 12.071], [8.748, 9.251, 8.287], [8.274, 3.358, 5.294], [9.363, 3.619, 7.733], [5.638, 2.512, 8.3], [3.831, 2.054, 11.785], [6.26, 10.145, 11.465], [4.009, 5.822, 12.557], [0.483, 4.67, 11.116], [4.597, 10.316, 5.735], [0.81, 0.624, 8.167], [6.348, 6.304, 9.04], [2.777, 2.886, 10.838], [3.406, 9.251, 11.18], [2.168, 0.381, 9.057], [7.698, 5.417, 9.036], [6.515, 9.161, 12.718], [1.584, 5.549, 10.364], [0.439, 7.838, 17.727], [0.524, 9.05, 19.738], [5.771, 1.314, 17.751], [2.267, 0.947, 23.013], [2.226, 10.333, 19.348], [0.567, 6.399, 19.44], [4.016, 7.345, 23.444], [4.016, 10.152, 23.385], [7.515, 10.154, 23.393], [7.518, 2.096, 23.443], [4.017, 4.903, 23.39], [5.54, 9.068, 17.76], [7.421, 3.793, 19.745], [3.967, 6.371, 19.612], [9.256, 4.95, 21.437], [9.346, 9.08, 17.797], [9.265, 7.671, 21.629], [9.266, 0.949, 23.015], [5.765, 10.198, 21.431], [7.493, 9.089, 19.764], [2.341, 6.443, 17.511], [5.832, 10.324, 19.314], [7.552, 1.074, 19.473], [2.267, 6.197, 23.017], [9.569, 6.315, 17.46], [0.486, 1.057, 19.52], [9.255, 10.198, 21.431], [4.014, 2.254, 16.023], [7.514, 4.905, 23.398], [5.765, 4.949, 21.436], [5.768, 0.948, 23.016], [5.414, 6.444, 17.565], [5.784, 5.246, 19.334], [3.983, 9.021, 19.8], [4.016, 2.093, 23.443], [0.517, 3.534, 21.917], [0.486, 2.466, 18.12], [2.221, 5.262, 19.382], [2.264, 4.945, 21.434], [9.283, 1.322, 17.571], [4.018, 8.783, 21.914], [2.267, 2.419, 21.625], [5.767, 7.67, 21.631], [2.264, 10.194, 21.43], [3.963, 7.824, 18.147], [9.313, 5.268, 19.216], [0.514, 10.153, 23.382], [0.517, 7.345, 23.443], [9.512, 0.322, 14.345], [4.053, 1.02, 19.597], [0.517, 8.782, 21.913], [7.381, 2.425, 16.003], [7.516, 3.539, 21.92], [9.235, 10.339, 19.31], [7.518, 7.347, 23.445], [4.017, 3.534, 21.917], [0.602, 3.819, 19.736], [7.59, 2.546, 18.107], [0.518, 2.094, 23.442], [9.265, 6.2, 23.02], [5.769, 2.421, 21.631], [7.526, 6.258, 19.234], [9.333, 1.967, 15.329], [5.768, 6.198, 23.021], [9.267, 2.422, 21.629], [0.515, 4.904, 23.388], [4.901, 8.59, 14.737], [4.053, 2.456, 18.224], [4.042, 3.808, 19.745], [2.266, 7.668, 21.627], [0.802, 2.161, 16.007], [7.516, 8.788, 21.917], [10.401, 7.977, 15.707], [3.054, 5.983, 14.022], [2.337, 1.268, 17.814], [5.762, 3.906, 17.672], [3.301, 9.49, 12.754], [9.313, 3.746, 17.854], [2.738, 10.194, 15.173], [4.123, 5.162, 15.421], [5.742, 1.576, 15.844], [9.598, 5.747, 14.739], [7.385, 5.822, 15.687], [2.415, 1.271, 15.879], [7.514, 7.682, 17.298], [2.307, 3.838, 17.758], [2.536, 7.644, 14.464], [1.538, 5.141, 14.8], [2.274, 8.979, 17.819], [9.443, 9.052, 14.573], [5.793, 5.195, 16.182], [2.491, 4.994, 16.33]]}, "notes_on_the_results": {"known_limit": "Where our DFT code holds a lanthanide's 4f shell in the core, it uses pslibrary's PAW files with an added f projector. That projector was set by agreement with VASP, so a repeat in VASP isn't wholly independent. "}, "run_times": ["melt and quench of 2 cells with the learned potential PET-MAD, 64 runs (164 atoms): 2,640 to 5,559 s each on 4 vCPUs (AMD EPYC, Intel Xeon).", "r²SCAN relaxation in our DFT code, 128 runs (164 atoms): 117 to 1,167 s each on 16 vCPUs (AMD EPYC, Intel Xeon).", "HSE06 single point in our DFT code, 4 runs (164 atoms): 481 to 775 s each on 16 vCPUs (AMD EPYC, Intel Xeon)."]}